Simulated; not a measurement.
{"formula": "FeScF6", "space_group": "R-3", "property": "lattice thermal conductivity", "of": {"temperature_K": 600}, "method": {"name": "the phonons' Boltzmann equation with three-phonon, four-phonon and isotope scattering but none by spins, and wave-like tunnelling between branches, on forces from r²SCAN+U", "program": "The DFT code, phono3py 4.13 and FourPhonon 1.3, with our own scripts for the force constants", "known_error": "In our tests near 300 K, some in PBEsol, crystals that were too anharmonic for this method or had imaginary modes came out at 0.3 to 4 times the measured value."}, "notes": ["The crystal is taken as perfectly ordered, and any mixing of its elements on one kind of site, as in a solid solution, would usually lower the conductivity, and greatly if their masses differ widely.", "The forces are those of the antiferromagnetic state that was calculated, at 0 K. Heat that the spins carry is left out, and so is their scattering of phonons. That scattering would lower the lattice's part, above all where the spins are disordered. In our test at 300 K, MnF₂, MnO and MnTe, and NiO and Fe₂O₃ with a U, came out at 0.7 to 1.4 times their measured conductivities, but Cr₂O₃ at 3.4 times.", "Wavevectors q are in the reciprocal axes of the conventional cell.", "The remaining notes are on the crystal's structure and ground state.", "In our tests on five chlorides and bromides, the gap in r²SCAN with a U was up to 1.5 eV too narrow. We have tested no fluoride, whose gap may be several eV too narrow.", "r²SCAN+U can choose the wrong magnetic order, or give one to a crystal that really has none."], "caution": "Some of these results are doubtful; see the notes after them.", "values": {"conductivity_W_per_m_K": null}, "structure": {"cell": {"a": 5.321, "c": 13.724}, "sites": [["Fe", "3a", 0, 0, 0], ["Sc", "3b", 0, 0, 0.5], ["F", "18f", 0.0076, 0.4121, 0.7483]], "relaxed_in": "r²SCAN+U (U = 2.5 eV on Fe)", "starting_structure": "a calculated one, made by putting other elements into a structure from the Materials Project or the Crystallography Open Database and relaxing it with the learned potential PET-OMat"}, "ground_state": {"method": "r²SCAN+U", "program": "dft", "energy_above_hull_meV_per_atom": 8, "magnetic_order": "antiferromagnetic"}, "notes_on_the_results": {"notes": ["The conductivity isn't settled, since at 600 K the calculated widths of its phonons are on average 8.1% of their frequencies, and we trust this perturbation theory only up to 8%. The fitted force constants give no imaginary phonon.", "The solution itself came to 2.49 W/(m K), as a mean over directions. That and the figures below may be far off, and count as no values. In our tests, crystals that were too anharmonic mostly came out at 0.4 to 0.9 times their measured conductivities, but CuI at 4 times. The force constants were fitted to the forces in 84 randomly displaced supercells, with Born charges found by perturbation theory with PBEsol+U, on the crystal as relaxed in that, with a U of 3.5 eV on Fe.", "By direction, the solution came to 2.31 W/(m K) in the plane of a and b, and 2.86 along c.", "The heat capacity is 2.81 MJ/(m³ K). In displacements as large as classical thermal motion's, the cubic forces are 28% of the harmonic ones. The strongest bonds set that figure, which says little of a loosely held atom. Over all the modes, most of which carry little heat, the phonons' widths are on average 8.1% of their frequencies. Four-phonon collisions make 25% of the scattering of those that carry the heat.", "Half of the heat is carried by phonons below 104 cm⁻¹, and nine tenths below 368, in a spectrum that reaches 675. Half is carried by free paths of over 1.4 nm, in modes that hold 8.3% of the heat capacity. Half is carried by phonons that are faster than 2.9 km/s, and half by those that live longer than 0.64 ps. These medians follow whichever modes still carry the heat, so more scattering can raise them.", "By frequency, in steps of 50 cm⁻¹ from zero, the shares of the heat are 21, 27, 11, 6, 6, 8, 7 and 9%, with 5% above 400. By branch, counted from the lowest at each wavevector, the first 6 carry 22, 20, 9, 3, 2 and 2%, and the other 18 together 40%.", "These are the 8 modes with the largest shares of the heat on this mesh of 1,089 wavevectors, each with its number of equivalent wavevectors, its frequency, speed and lifetime, and their joint share: branch 2 at q = (1/11, 0, 0), ×6, 23 cm⁻¹, 3.9 km/s, 10 ps, 2.9%; branch 1 at q = (1/11, 0, 0), ×6, 18 cm⁻¹, 3.5 km/s, 9.0 ps, 2.1%; branch 2 at q = (0, 1/11, 1/3), ×6, 31 cm⁻¹, 3.7 km/s, 7.3 ps, 2.0%; branch 1 at q = (1/11, 0, 1/3), ×6, 24 cm⁻¹, 2.4 km/s, 9.0 ps, 1.0%; branch 3 at q = (1/11, 0, 0), ×6, 29 cm⁻¹, 4.9 km/s, 2.2 ps, 1.0%; branch 1 at q = (0, 1/11, 1/3), ×6, 27 cm⁻¹, 2.8 km/s, 6.0 ps, 0.9%; branch 3 at q = (0, 0, 1/3), ×2, 40 cm⁻¹, 4.8 km/s, 4.2 ps, 0.9%; branch 1 at q = (1/11, 1/11, 1/3), ×6, 35 cm⁻¹, 3.0 km/s, 5.2 ps, 0.7%. The modes nearest Γ also stand for the longer waves that the mesh misses, so their shares, and those of the lowest frequencies, depend on the mesh. The four-phonon rates are sampled at random, so the lifetime and share of a mode that is scattered mostly that way can be far off.", "It would be 28% higher without four-phonon scattering, the same with one isotope of each element, and 3% lower by relaxation times, which treat every collision as resisting the flow. Tunnelling between modes gives 30% of it, or 0.75 W/(m K), which is left out of the shares of the heat above. Our own correction for the longest sound waves, which phono3py's mesh samples poorly, gives 4% of the conductivity. In grains of 100 nm, whose walls scatter every phonon, it is 2.40 W/(m K), or 96% as much. That includes 0.75 W/(m K) of tunnelling, which was calculated again with the walls' scattering added to the modes' widths. Of the heat in those grains, tunnelling aside, half is carried below 113 cm⁻¹ and nine tenths below 371, and the lowest three branches carry 50%. With tunnelling, the conductivity within such a grain is 2.24 W/(m K) along a, 2.24 along b and 2.73 along c. Tunnelling isn't calculated again for the mean values without four-phonon scattering and with one isotope of each element, but is held at 0.75 W/(m K).", "By the fitted force constants, the lowest optical mode at Γ is 91 cm⁻¹, with 100% of its kinetic energy on F; and the lowest mode of the waves that double the cell, at q = (0, 1/2, 1), is 64 cm⁻¹, with 47% of its kinetic energy on F, 31% on Fe and 23% on Sc. A mode can be low because its atoms are heavy, so these shares needn't show which atom is held most loosely.", "At 600 K its phonons are strongly damped. Heat then also shifts their frequencies, which is left out, and can change the value by a third or more.", "A separate calculation of its harmonic spectrum, by frozen waves, found no imaginary mode at its own wavevectors."]}, "run_times": {"this_property": ["Drawing of randomly displaced supercells: 2 s on 4 vCPUs (AMD EPYC).", "r²SCAN+U single point, 88 runs (spin-polarised): from 9 s (48 atoms, 6 k-points) to 31 s (80 atoms, 2×2×2 k-mesh) on 16 vCPUs, summing to 26 min.", "PBEsol+U single point (16 atoms, 49 k-points, spin-polarised): 6 s on 4 vCPUs (AMD EPYC).", "PBEsol+U single point (16 atoms, 196 k-points, spin-polarised): 9 s on 16 vCPUs (AMD EPYC).", "PBEsol+U relaxation (16 atoms, 49 k-points, spin-polarised, 8 steps): 9 s on 16 vCPUs (AMD EPYC).", "PBEsol+U single point with band energies, 2 runs (16 atoms, 196 k-points, spin-polarised): 11 s (bands at 47 k-points) and 11 s (bands at 17 k-points) on 16 vCPUs.", "PBEsol+U DFPT permittivity and Born charges with their ground state (16 atoms, 49 k-points, further k-points of its own for the field's response, spin-polarised): 17 s on 16 vCPUs (AMD EPYC).", "phono3py and FourPhonon, phonon Boltzmann transport with three-phonon scattering and randomly sampled four-phonon processes, after a fit of force constants to given forces (8 atoms, 1,089 three-phonon q-points): 3.6 min on 16 vCPUs (AMD EPYC).", "Together these used 8.3 vCPU-hours."]}}